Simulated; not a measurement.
{"property": "capture of carriers at a defect's level", "host": "wurtzite AlN", "formula": "AlN", "space_group": "P6_3mc", "defect": "Ga on a site of Al next to Zr on a site of Al", "symbol": "Ga_Al–Zr_Al", "level": "(0/-1)", "series": ["Capture at the levels of Ga_Al–Zr_Al in wurtzite AlN", "Capture at the (0/-1) level of Ga_Al in wurtzite AlN, alone and with a neighbouring defect", "Capture at the (0/-1) level of Zr_Al in wurtzite AlN, alone and with a neighbouring defect"], "method": "Every value is calculated by DFT, and not measured, in our plane-wave PAW DFT code. Each is under its method's name: the screened hybrid HSE06; DD-r²SCAN, which is r²SCAN with a share of 1/ε∞ = 0.236 of unscreened exact exchange; the middle-range hybrid HISS; or plain r²SCAN, whose gap is too narrow. The cell has 160 sites, on r²SCAN's lattice, with one mean-value k-point and smooth cutoffs centred on 480 eV (HSE06 and HISS) and 510 eV (DD-r²SCAN and r²SCAN). Each charge's start came from a search of many sites, shapes and spins in r²SCAN and HSE06, on an earlier build. HSE06 relaxed those starts. To find two states that a downhill path joins, one charge's structure is then given the other charge and relaxed. Each method relaxed both states at those spins, and followed each along the line through the minima, with closed shells kept unpolarised. Lower electronic states were searched for at both minima's structures, and not at the other points. The points take a looser SCF tolerance than the default, which moved a test's energy by under 0.2 meV. Where the carrier leaves its orbital on the defect, the difference of the two curves is extended as a straight line. Levels have Kumagai and Oba's correction (Phys. Rev. B 89, 195205), and count from that method's own band edges. The ions beyond the cell are added, as a second vibration that a point charge displaces, to the relaxation energies, Huang–Rhys factors, light, barriers and cross-sections. Cross-sections follow Alkauskas, Yan and Van de Walle (Phys. Rev. B 90, 075202), on each method's anharmonic curves. All take HSE06's electron–phonon coupling with the bands within 26 meV of the edge, uncorrected for the cell's charge, and a point charge's Sommerfeld factor at HSE06's harmonic mean mass. That analysis is by our own code. There is no spin–orbit coupling, dispersion term, vibrational entropy or narrowing of the gap by vibrations.", "lab_check": {"result": "This kind missed most of the marks that were set before it was compared with measurements. Only its levels passed. The figures are HSE06's, mostly for Si, Ge and GaN, and no gate oxide or silicon nitride was checked.", "levels": "Passed in HSE06 and DD-r²SCAN, and missed in the other two. 55 of 57 were found, and missed by 0.13 eV on average (10% of the gap), and by up to 0.67. DD-r²SCAN's missed by 0.13, HISS's by 0.18 and r²SCAN's by 0.28. Differences within a host missed by 0.14 eV, which is 90% of their mean size, though those over 0.2 eV had the right sign in 93% of pairs. The only three in oxides (Ga₂O₃ and ZnO) were all about 0.4 eV too shallow (34 to 71% of their depth). HSE06's gaps of GaN and AlN are 8% too narrow, and the other hybrids' 5 to 16% too wide. Oxides' gaps may be further off.", "relaxation_energies": "Missed. 20 were too large by 0.17 eV on average (53% of the measured mean), as an offset and not a factor, and the other hybrids' were larger still. In GaN about 0.07 eV of that comes from how the measured ones are defined. Changes within a host were good to 28%, and those over 0.1 eV had the right sign in 96% of pairs. Ten phonon energies were 37% too low, largely as they leave out the ions beyond the cell.", "light": "Missed. All 16 energies were too low, by 0.45 eV on average (17%; DD-r²SCAN's missed by 12% and HISS's by 11%) and by up to 1.3 in ZnO, though changes over 0.2 eV within a host all had the right sign. Ten widths in GaN were within 11% on average, but their order was unreliable.", "cross_sections": "Missed badly. 30 of 44 got a value. The 16 that release under three times their relaxation energy were off by a median factor of 10, and by up to 10⁵. The other 14 were off by a median factor of about 6,000, and by up to 10¹⁰ or more, nearly all too low, as were all 7 at attractive centres.", "barriers": "Missed. The cross-sections' own had a value for only 11, which missed by 0.02 eV on average, or as much as their size. Of the 16 classical barriers on the curves, 8 were under 0.1 eV, and the rest were 0.12 to 2.3 eV. So a high barrier or a small cross-section here doesn't show that the real capture is slow."}, "known_error": "A random sample, of 69 levels of 25 defects, was repeated in HSE06 in a cell about twice as large, at one k-point. In gaps over 2 eV the levels moved by 0.3% of the gap on average, the relaxation energies by 1.5% of their mean and the barriers by 5% of theirs. In narrower gaps those were 1.3%, 7% and 27%, the last mostly in a few cases. Cross-sections typically moved under twofold, but at worst by over 10⁵ (in Ge). By the later, fuller set of those repeats, about one in nine distances between the minima, and one in seven Huang–Rhys factors, moved by 10% or more. Searching 26 crossings in all coordinates changed their barriers by about 20% of their mean, and lowered 5 by over 0.1 eV. In a small cell, VASP's HSE06 repeated 172 sums of the two relaxation energies to 0.3% of their mean in the wider gaps, and to 0.5% in the narrower. In one more it ended in another electronic state, and was 55% higher. A barrier that rests on an extended curve is rough. Searching 61 defects again, with three times the random moves, found a lower state at 7 of their 183 stable charges (4%).", "definitions": "Q is the mass-weighted distance along the straight line from the higher charge's minimum (x = 0) to the lower's (x = 1). A charge's relaxation energy is its energy at the other's structure above its own minimum. Its phonon energy is from the cell's curvature along Q about that minimum, and its Huang–Rhys factor counts the phonons in its relaxation. A barrier on the curves is the least classical energy at which the two states meet, with the carrier at its band's edge. Tunnelling or a crossing off the line can make a real activation energy far lower, and a repulsive centre's field adds to it. Marcus's is (released − λ)²/4λ, for the mean relaxation energy λ, where the two are within twofold. A capture is inverted if it releases more than the final charge's relaxation energy. Light's energies are vertical ones, between the level and that band's edge. They're given where they lie in the gap and both charges keep the carrier on the defect, and don't show that it glows. A width is at half height, for a Gaussian. It takes one vibration along the line for all those in the cell, and so is narrower than they would give wherever soft and stiff ones both take part. A cross-section is for direct capture by many phonons alone, into one final structure, and is the coefficient over √(3kT/m), with the density-of-states mass. It leaves out capture through excited or hydrogen-like states, other vibrations, Auger capture and light, so a real one can be far larger. The carrier is taken to be in its band, though many oxides trap holes by themselves. A host's atom between the sites, with an empty site beside it, has sometimes just swung aside by about 1 Å, with its bonds whole. A small v is a vacancy.", "notes_with_values_in_HSE06_unless_they_name_another_method": ["Some of these results are doubtful; see the notes after them."], "band_gap_eV": {"HSE06": 5.59, "DD-r²SCAN": 6.65, "HISS": 6.62, "r²SCAN": 4.91}, "level_above_valence_band_eV": {"HSE06": 5.23, "DD-r²SCAN": 5.83, "HISS": 5.88, "r²SCAN": 4.59}, "distance_between_the_minima_u½Å": {"HSE06": 5.25, "DD-r²SCAN": 5.32, "HISS": 5.36, "r²SCAN": 5.2}, "longest_move_of_an_atom_Å": {"HSE06": 0.92, "DD-r²SCAN": 0.93, "HISS": 0.94, "r²SCAN": 0.9}, "part_of_each_relaxation_energy_from_ions_beyond_the_cell_eV": 0.2, "states": [{"charge": 0, "net_spin_μB": 1, "structure_in_HSE06": "One Ga lies on a 4-fold site of Al, with 4 N at 1.92 to 1.98 Å. One Zr lies on a 4-fold site of Al, with 5 N at 2.05 to 2.77 Å. Those two atoms are 3.02 Å apart.", "relaxation_energy_eV": {"HSE06": 1.99, "DD-r²SCAN": 2.07, "HISS": 2.22, "r²SCAN": 1.85}, "phonon_energy_meV": {"HSE06": 53, "DD-r²SCAN": 54, "HISS": 55, "r²SCAN": 52}, "Huang_Rhys_factor": {"HSE06": 36.0, "DD-r²SCAN": 36.0, "HISS": 38.0, "r²SCAN": 33.0}}, {"charge": -1, "net_spin_μB": 0, "structure_in_HSE06": "One Ga lies on a 4-fold site of Al, with 3 N at 2.00 to 2.07 Å. One Zr lies on a 4-fold site of Al, with 4 N at 2.04 to 2.22 Å. Those two atoms are 2.71 Å apart. Of the host's other atoms, these have drawn together: N–Al from 3.08 to 1.95 Å.", "relaxation_energy_eV": {"HSE06": 1.0, "DD-r²SCAN": 1.12, "HISS": 1.07, "r²SCAN": 1.08}, "phonon_energy_meV": {"HSE06": 55, "DD-r²SCAN": 56, "HISS": 57, "r²SCAN": 55}, "Huang_Rhys_factor": {"HSE06": 16.0, "DD-r²SCAN": 18.0, "HISS": 17.0, "r²SCAN": 18.0}}], "electron_capture": {"reaction": "Ga_Al–Zr_Al(0) + e⁻ → Ga_Al–Zr_Al(-1)", "centre": "neutral", "energy_released_eV": {"HSE06": 0.37, "DD-r²SCAN": 0.81, "HISS": 0.74, "r²SCAN": 0.32}, "Marcus's_barrier_eV": {"HSE06": 0.21, "DD-r²SCAN": 0.1, "r²SCAN": 0.22}, "absorbed_light_that_frees_the_carrier_eV": {"HSE06": 2.35, "DD-r²SCAN": 2.88, "HISS": 2.95, "r²SCAN": 2.16}, "direct_multiphonon_cross_section_at_300_K_cm²": {"HSE06": 2.6e-21, "DD-r²SCAN": 6.5e-15, "HISS": 4.5e-15, "r²SCAN": 1.4e-23}, "its_range_among_the_hybrids_in_decades": 6.4, "in_HSE06": {"coupling_eV_per_u½Å": 0.069, "coupling_taken_at": "Ga_Al–Zr_Al(-1)", "Sommerfeld_factor_at_300_K": 1.0, "coefficient_at_300_K_cm³_per_s": 5.4e-14, "cross_section_cm²": {"150 K": "under 1e-24", "450 K": 7.1e-19}, "its_activation_energy_near_300_K_eV": 0.44}}, "hole_capture": {"reaction": "Ga_Al–Zr_Al(-1) + h⁺ → Ga_Al–Zr_Al(0)", "centre": "attractive", "energy_released_eV": {"HSE06": 5.23, "DD-r²SCAN": 5.83, "HISS": 5.88, "r²SCAN": 4.59}, "barrier_on_the_curves_eV": {"HSE06": "over 2.5", "DD-r²SCAN": "over 2.5", "HISS": "over 2.5", "r²SCAN": "over 2.5"}, "Marcus's_barrier_eV": {"HSE06": 2.33, "DD-r²SCAN": "over 2.5", "r²SCAN": 1.67}, "emitted_light_eV": {"HSE06": 3.24, "DD-r²SCAN": 3.76, "HISS": 3.67, "r²SCAN": 2.74}, "its_width_at_0_K_eV": {"HSE06": 0.49, "DD-r²SCAN": 0.5, "HISS": 0.5, "r²SCAN": 0.49}, "doubts_on_the_cross_section": "An attractive centre often captures much faster through its hydrogen-like states.", "direct_multiphonon_cross_section_at_300_K_cm²": {"HSE06": "under 1e-24", "DD-r²SCAN": "under 1e-24", "HISS": "under 1e-24", "r²SCAN": "under 1e-24"}, "in_HSE06": {"coupling_eV_per_u½Å": 0.039, "coupling_taken_at": "Ga_Al–Zr_Al(-1)", "Sommerfeld_factor_at_300_K": 16.0}}, "agreement_between_methods": {"the_level_lies": {"in the gap's upper half": "HSE06, DD-r²SCAN, HISS and r²SCAN"}, "the_lower_barrier_on_the_curves_is": {"the electron's": "HSE06, DD-r²SCAN, HISS and r²SCAN"}, "the_electron's_capture_is": {"not inverted": "HSE06, DD-r²SCAN, HISS and r²SCAN"}, "the_hole's_capture_is": {"inverted": "HSE06, DD-r²SCAN, HISS and r²SCAN"}, "range_of_λ_among_the_hybrids_as_percent_of_its_mean": 9}, "atoms_in_HSE06": {"orbital_that_takes_the_carrier": "By Löwdin's projections at x = 0.5 and one k-point, which can make like atoms differ, it has 33% on Zr1 (mostly d), 16% on N3 (mostly p), 15% on Ga1 (mostly p) and 9% on N4 (mostly p), and 5% on the half of the atoms that is furthest from the defect.", "bonds_and_near_distances_that_change_most_Å_from_0_to_-1": ["N3–Al2 3.070 → 1.949", "N3–Ga1 1.932 → 2.817", "N4–Zr1 2.775 → 2.986", "Al2–N9 1.908 → 2.052", "Al1–N4 1.956 → 1.845", "N4–Ga1 1.978 → 2.068"], "columns": "atom | place at x = 0, in Å from the defect's middle | move to x = 1, in Å | moments at x = 0 and 1, in μB | Bader charges likewise", "nearest_atoms": ["Ga1 | -0.85 -0.50 -1.14 | 0.16 0.09 0.05 | 0.02 0.00 | 1.67 0.80", "Zr1 | 0.85 0.50 1.14 | -0.18 -0.11 -0.02 | 0.58 0.00 | 1.98 2.18", "N1 | -2.40 0.47 -1.75 | 0.04 -0.01 -0.01 | 0.00 0.00 | -2.28 -2.30", "N2 | -0.79 -2.32 -1.75 | 0.00 0.03 -0.02 | 0.00 0.00 | -2.28 -2.30", "N3 | -0.96 -0.56 0.79 | -0.07 -0.04 0.92 | 0.04 0.00 | -2.15 -2.29", "N4 | 0.81 0.46 -1.63 | 0.17 0.10 -0.21 | 0.01 0.00 | -2.29 -2.33", "N5 | 0.74 2.50 0.69 | 0.00 -0.09 0.01 | 0.01 0.00 | -2.32 -2.31", "N6 | 2.52 -0.61 0.68 | -0.07 0.05 0.01 | 0.02 0.00 | -2.33 -2.31", "N7 | 0.76 0.44 3.35 | 0.04 0.02 -0.02 | 0.04 0.00 | -2.37 -2.33", "Al1 | 0.77 0.44 -3.59 | 0.04 0.02 -0.09 | 0.00 0.00 | 2.48 2.48", "Al2 | -0.79 -0.46 3.85 | -0.06 -0.04 -0.21 | 0.02 0.00 | 2.48 2.50", "N8 | -0.79 -2.27 3.27 | 0.01 -0.18 0.15 | 0.00 0.00 | -2.48 -2.47", "N9 | -0.80 -0.47 5.76 | -0.01 0.00 -0.07 | 0.00 0.00 | -2.48 -2.47"]}, "curves_in_HSE06": {"columns": "x | Q in u½Å | the cell's energy in eV above its own minimum, of Ga_Al–Zr_Al(0) | of Ga_Al–Zr_Al(-1). Brackets mark a point that the curve leaves out, as one charge's electrons are changing their state there or before it, and a dash one that wasn't obtained.", "points": ["-0.43 | -2.24 | 2.653 | 3.315", "-0.33 | -1.75 | 1.443 | 2.152", "-0.23 | -1.23 | 0.637 | 1.387", "-0.14 | -0.73 | 0.203 | 0.985", "0.00 | 0.00 | 0.000 | 0.805", "0.12 | 0.66 | 0.121 | 0.907", "0.25 | 1.31 | 0.412 | 1.101", "0.38 | 1.97 | 0.745 | 1.200", "0.50 | 2.62 | 0.942 | 1.066", "0.62 | 3.28 | 1.043 | 0.753", "0.75 | 3.94 | 1.176 | 0.400", "0.88 | 4.59 | 1.404 | 0.118", "1.00 | 5.25 | 1.787 | 0.000", "1.14 | 6.00 | 2.544 | 0.226", "1.22 | 6.43 | 3.239 | 0.644", "1.31 | 6.89 | 4.318 | 1.457", "1.39 | 7.31 | 5.742 | 2.670"]}, "host_crystal": {"primitive_cell_Å": ["3.1071 0.0000 0.0000", "-1.5536 2.6908 0.0000", "0.0000 0.0000 4.9789"], "supercell_matrix": [[-4, 0, 0], [1, -2, 2], [2, 5, 0]], "nearest_image_Å": 12.4, "means_over_directions_in_r²SCAN": {"optical_permittivity": 4.24, "static_permittivity": 8.23, "mean_longitudinal_optical_phonon_meV": 113}, "masses_of_one_band_and_valley_in_HSE06": {"electron": {"density_of_states": 0.3, "harmonic_mean": 0.3}, "hole": {"density_of_states": 1.6, "harmonic_mean": 0.64}}}, "notes_on_the_results": {"notes_with_values_in_HSE06_unless_they_name_another_method": ["This Ga_Al–Zr_Al(0) lies 0.05 eV above the lowest that was found at that charge. The level between the two charges' lowest states is at 5.27 eV from the valence band's edge.", "In the search for starts Ga_Al–Zr_Al(-1) had another spin within 0.1 eV, so its spin is undecided.", "At the other charge's structure Ga_Al–Zr_Al(-1) has a lower electronic state than the one whose values are given: by 0.31 eV in HSE06 (net spin 2 μB), 0.42 eV in DD-r²SCAN (net spin 2 μB), 0.39 eV in HISS (net spin 2 μB) and 0.31 eV in r²SCAN (net spin 2 μB).", "In the search for starts this pair at -1 lay above its separated parts at every Fermi level, so there it isn't bound, and would last only while they can't move.", "In HSE06, DD-r²SCAN, HISS and r²SCAN a curve has a hump between the minima, so the straight line is a poor path, and its barriers, phonon energies and cross-sections may be far off."]}, "run_times": ["HSE06 relaxation and search for lower electronic states in our DFT code, 3 runs (160 atoms): 17 to 41 s each on one H100.", "HSE06 in our DFT code: both charges' relaxations, the points of both curves, and the searches for lower electronic states (160 atoms): 264 s on one H100.", "HSE06 relaxation of the perfect supercell, and band edges in the primitive cell, in our DFT code (160 atoms): 16 s on one H200.", "HSE06 electron–phonon couplings with the band edges in our DFT code (160 atoms): 39 s on one H100.", "DD-r²SCAN in our DFT code: both charges' relaxations, the points of both curves, and the searches for lower electronic states (160 atoms): 250 s on one H100.", "DD-r²SCAN relaxation of the perfect supercell, and band edges in the primitive cell, in our DFT code (160 atoms): 17 s on one H200.", "HISS in our DFT code: both charges' relaxations, the points of both curves, and the searches for lower electronic states (160 atoms): 275 s on one H100.", "HISS relaxation of the perfect supercell, and band edges in the primitive cell, in our DFT code (160 atoms): 34 s on one H200.", "r²SCAN in our DFT code: both charges' relaxations, the points of both curves, and the searches for lower electronic states (160 atoms): 676 s on 32 vCPUs (Intel Xeon 6975P-C).", "r²SCAN relaxation of the perfect supercell, and band edges in the primitive cell, in our DFT code (160 atoms): 12 s on one H200."]}